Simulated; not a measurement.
{"formula": "Ba3MgIn3", "space_group": "C2/m", "property": "orbital make-up of the electronic states", "method": {"name": "r²SCAN, with Löwdin's projections of the states", "program": "our DFT code", "known_error": "In our tests on 61 crystals, our DFT code and VASP agreed within 0.05 eV on a centre and 1 point on a share nine times in ten, but another choice of orbitals often changes a share by 10 to 60% of itself, and typically moves a centre by 0.1 eV, or by 0.3 for an early metal's d and 0.7 for a metal's p."}, "notes": ["Our DFT code projects the states on free atoms' orbitals, made orthogonal by Löwdin's method, and our own script averages over energy, so counts and shares are approximate.", "A shell's centre is the mean energy of the middle 80% of its filled states, over all its element's atoms, and its marks are the means around their 10% and 90% points. Its count includes its share of the bonds, so a formally empty shell has one too.", "Energies are from the Fermi level, and states are counted down to −17 eV. A shell may have gaps between its marks, so its centre is a mean and needn't be a level. Weight in a distant band can pull a mark far out, and the centre too.", "Densities of states are of both spins, and are converged to about 5%, except beside narrow peaks and in dips. Those at the Fermi level are averaged over about 0.1 eV, so beside a steep edge they take in its tail.", "The rest of the states lies in shells that aren't named, such as most elements' outer s, or in no orbital, as between the atoms. Most metals' empty p shells aren't projected on, so their neighbours' counts and shares take in part of that weight.", "The empty d shell of Ba is projected on for the shares, and not for the counts.", "The d shell of Ba is wide enough to take in part of the neighbours' states, so its weight at the Fermi level can be too high.", "These states are calculated without spin–orbit coupling, which would split Ba 5p and In 5p."], "structure": {"cell": {"a": 12.359, "b": 5.346, "c": 17.135, "beta": 109.38}, "sites": [["Ba", "4i", 0.0239, 0, 0.2671], ["Ba", "4i", 0.1817, 0, 0.575], ["Ba", "4i", 0.3427, 0, 0.8824], ["Mg", "4i", 0.34, 0, 0.0954], ["In", "4i", 0.0883, 0, 0.9598], ["In", "4i", 0.3221, 0, 0.2683], ["In", "4i", 0.4805, 0, 0.5803]], "relaxed_in": "r²SCAN", "starting_structure": "a calculated one from the Alexandria database"}, "values": {"filled_shells": {"Ba 5p": {"electrons_per_atom": 6.0, "centre_eV": -14.14, "lower_mark_eV": -14.5, "upper_mark_eV": -14.0}, "In 5s": {"electrons_per_atom": 1.5, "centre_eV": -5.18, "lower_mark_eV": -6.5, "upper_mark_eV": -2.7}, "In 5p": {"electrons_per_atom": 3.0, "centre_eV": -1.24, "lower_mark_eV": -4.9, "upper_mark_eV": -0.2}}, "states_at_the_fermi_level_per_eV_per_atom": 0.94, "mean_states_per_eV_per_atom_in_ranges_from_the_fermi_level": {"−1.5 to 0 eV": 0.77, "−0.3 to 0 eV": 0.99, "0 to 0.3 eV": 0.86, "0 to 1.5 eV": 0.7}, "shares_at_the_fermi_level_percent": {"In 5p": 53, "Ba 5d": 39, "In 5s": 1, "the rest": 8}, "states_at_the_fermi_level_per_eV_per_atom_of_its_element": {"Ba 5d": 0.85, "In 5s": 0.029, "In 5p": 1.16}}, "ground_state": {"method": "r²SCAN", "program": "our DFT code", "energy_above_hull_meV_per_atom": 41, "magnetic_order": "none"}, "notes_on_the_results": {"notes": ["Within 1.5 eV of the Fermi level the density of states, per eV and atom and averaged over about 0.1 eV, is highest (1.02) at +1.00 eV. Within 1.5 eV of the Fermi level it is lowest (0.18) at +0.70 eV."]}, "run_times": {"this_property": ["Our DFT code, r²SCAN single point with density of states, 2 runs (14 atoms, 8×8×8 k-mesh, 14×14×14 k-mesh for the density of states, spin-polarised): 14 min each on 16 vCPUs (AMD EPYC).", "Of these, the runs added for the analysis of the shells (methods run: r²SCAN) used 3.7 vCPU-hours.", "Of these, the runs added for the analysis of the Fermi level (methods run: r²SCAN) used 3.7 vCPU-hours.", "A calculation may also rest on runs that weren't added for it."]}}